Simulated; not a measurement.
{"formula": "Sr3Cu2O4Cl2", "space_group": "I4/mmm", "property": "band gap", "method": {"name": "HSE06, without phonons or spin–orbit coupling", "program": "dft", "known_error": "In our tests on nine magnetic oxides of copper, HSE06's gap was always wider than the measured one, by 1.4 eV on average."}, "notes": ["Whether the gap is direct is judged in the zone of the magnetic cell, which is twice as large as the crystal's primitive cell and folds its bands.", "The remaining notes are on the crystal's structure and ground state.", "r²SCAN can choose the wrong magnetic order, or give one to a crystal that really has none."], "values": {"band_gap_eV": 2.45, "gap_type": "indirect", "least_direct_gap_eV": 3.39, "sizes_of_the_largest_moments_within_atomic_spheres_μB": {"Cu": 0.66}}, "structure": {"cell": {"a": 3.938, "c": 22.696}, "sites": [["Sr", "2a", 0, 0, 0], ["Sr", "4e", 0, 0, 0.1497], ["Cu", "4e", 0, 0, 0.4256], ["O", "8g", 0, 0.5, 0.0761], ["Cl", "4e", 0, 0, 0.2979]], "relaxed_in": "r²SCAN", "starting_structure": "a calculated one, made by putting other elements into a structure from the Materials Project or the Crystallography Open Database and relaxing it with the learned potential PET-OMat"}, "ground_state": {"method": "r²SCAN", "program": "dft", "energy_above_hull_meV_per_atom": 0, "band_gap_eV": 0.37, "magnetic_order": "antiferromagnetic"}, "run_times": {"this_property": ["HSE06 single point with band energies (22 atoms, 20 k-points, bands at 5 k-points, spin-polarised): 65 s on 16 vCPUs (Intel Xeon)."]}}